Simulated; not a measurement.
{"property": "binding energies and charge levels of a defect pair", "host": "4H-SiC", "formula": "SiC", "space_group": "P6_3mc", "defect": "P on a site of C next to an interstitial H", "symbol": "P_C–H_i", "method": "The defects' values and the gaps are calculated by DFT, and not measured. The main ones are the hybrid HSE06's, with r²SCAN's beside them where those were obtained. The program is the DFT code, a plane-wave PAW code, at 420 eV, with one mean-value k-point in each supercell. In every functional the cell is held at r²SCAN's lattice, and the host's sites and the distances between them are r²SCAN's. At each charge r²SCAN relaxed many starts in the small cell (sites, bonds made or broken, spins and random moves), and the best of those in the main cell. HSE06 then relaxed the best few at the charges that might be stable, with further starts where a carrier might settle on one atom. In the main cell the lowest states' energies add r²SCAN's change from that k-point to a 2×2×2 mesh. Charged cells have Kumagai and Oba's correction (Phys. Rev. B 89, 195205), by our own code, with the static permittivity. Band edges are the perfect crystal's in the same functional, a hybrid's from a coarse mesh plus r²SCAN's change to a fine one, and they aren't shifted to the measured gap. As a check of the size, r²SCAN's lowest structures were relaxed again in the large cell. There is no spin–orbit coupling, dispersion term or vibrational energy. Each run's spin is collinear and fixed. Open shells with no net spin were tried only on dangling bonds in a covalent crystal, or where some moments had turned over by themselves. Holes on separate anions were mostly tried only with parallel spins, so their net spin is undecided.", "known_error": "Against 60 measured levels of pairs, most of them in Si and none a deep one in an oxide, this method's HSE06 missed by 0.09 eV on average and by at most 0.42, so close levels or spins may be in the wrong order, and 14 of the 60 came out metastable or at or beyond a band's edge. Against 18 measured binding energies HSE06 missed by 0.21 eV on average and by at most 0.74, nearly always binding too strongly. Other functionals' values weren't checked against measurements. Levels in wide-gap oxides and nitrides are probably less sure, since they move with the share of exact exchange. The large cell moved about 95% of r²SCAN's levels and bindings by 0.09 eV or less, though it tends to move a layered host's further. Searching 61 defects again, with three times the random moves, found a lower state in HSE06 for 5 of them, by 0.2 to 0.5 eV, and at 7 of 183 stable charges.", "definitions": "The two parts are nearest neighbours of their kinds of site, and an interstitial lies beside its partner or on an atom beside it. A binding energy is the separate parts' energy less the pair's, so it's positive where they attract. At a fixed charge the parts share it in the cheapest way that their counted states allow, which may leave a hole (h⁺) or an electron (e⁻) to the crystal. At a given Fermi level each has its own stable charge, and electrons come and go at that level. A neutral defect is the lowest of its neutral state and its charged ones with their carriers given to the crystal, at the band's edge or self-trapped. Each charge has the lowest sites, shape and spin that were found for it, so a level may join states on unlike sites. Levels are thermodynamic. Stable charges, structures and unlabelled values are HSE06's. A level at or just beyond an edge is of a localised state, and may lie inside the real gap, above all where HSE06's is too narrow. Another functional's values are for the same charges, from its own valence band, and may lie outside its own gap. They're left out where no such state was obtained in it, or its lowest isn't counted. A state isn't counted if a carrier has over 30% of its weight spread on the far half of the atoms, so shallow, hydrogen-like levels are missing, and such a donor or acceptor shows as charged across the gap. Nor is one in which the host breaks down at an extreme charge, by joining its anions with more holes than the parts bring or by further atoms leaving their sites, though most that have a milder charge's shape do count, as do most pairs with v_O at +2. Such states weren't searched in full. A state's energy is its cell's less the perfect cell's, with its electrons exchanged at the valence band's top and no reservoir for its atoms. Its nearest atoms are in Å from its middle. An atom's moment is the spin in its share of the cell, which can be a neighbour's dangling bond's. A small v is a vacancy.", "notes_with_values_in_HSE06_unless_they_name_another_method": [], "band_gap_eV": {"HSE06": 3.14, "r2SCAN": 2.6}, "binding_energies": {"at_fixed_charge": [{"reaction": "P_C(+1) + H_i(+1) → P_C–H_i(+2)", "binding_eV": {"HSE06": -0.34, "r2SCAN": -0.32, "r2SCAN_in_the_large_cell": -0.31}}, {"reaction": "P_C(+1) + H_i(-1) → P_C–H_i(0)", "binding_eV": {"HSE06": 0.93, "r2SCAN": 0.91, "r2SCAN_in_the_large_cell": 0.9}}], "by_fermi_level_in_HSE06": [{"fermi_level": "the valence band's top", "reaction": "P_C(+1) + H_i(+1) → P_C–H_i(+2)", "binding_eV": {"HSE06": -0.34}}, {"fermi_level": "mid-gap", "reaction": "P_C(+1) + H_i(+1) + 2 e⁻ → P_C–H_i(0)", "binding_eV": {"HSE06": 0.53}}, {"fermi_level": "the conduction band's bottom", "reaction": "P_C(+1) + H_i(-1) → P_C–H_i(0)", "binding_eV": {"HSE06": 0.93}}], "between_neutral_defects_in_HSE06": {"binding_eV": {"HSE06": 2.87}, "with_their_carriers_in_the_crystal": ["P_C(+1)"]}}, "stable_charges_in_HSE06": [2, 0], "charge_transition_levels": [{"transition": "(+2/0)", "above_valence_band_eV": {"HSE06": 1.14, "r2SCAN": 0.73, "r2SCAN_in_the_large_cell": 0.73}, "below_conduction_band_in_HSE06_eV": 2.0}], "levels_of_metastable_charges_between": [{"transition": "(+2/+1)", "above_valence_band_eV": {"HSE06": 1.79, "r2SCAN": 1.34}, "below_conduction_band_in_HSE06_eV": 1.35}, {"transition": "(+1/0)", "above_valence_band_eV": {"HSE06": 0.49, "r2SCAN": 0.11}, "below_conduction_band_in_HSE06_eV": 2.66}], "parts_alone": {"P_C": {"stable_charges_in_HSE06": [1], "charge_transition_levels": []}, "H_i": {"stable_charges_in_HSE06": [1, -1], "charge_transition_levels": [{"transition": "(+1/-1)", "above_valence_band_eV": {"HSE06": 1.77, "r2SCAN": 1.34, "r2SCAN_in_the_large_cell": 1.34}, "below_conduction_band_in_HSE06_eV": 1.37}], "levels_of_metastable_charges_between": [{"transition": "(+1/0)", "above_valence_band_eV": {"HSE06": 2.34, "r2SCAN": 1.88, "r2SCAN_in_the_large_cell": 1.88}, "below_conduction_band_in_HSE06_eV": 0.8}, {"transition": "(0/-1)", "above_valence_band_eV": {"HSE06": 1.2, "r2SCAN": 0.81, "r2SCAN_in_the_large_cell": 0.8}, "below_conduction_band_in_HSE06_eV": 1.94}]}}, "states": [{"method": "HSE06, with r²SCAN's change to the finer mesh in its energy", "charge": 2, "stable_for_fermi_levels_eV": [0.0, 1.14], "net_spin_μB": 0, "structure": "One P lies on a 4-fold site of C, with 4 Si at 2.15 to 2.16 Å and 1 H at 2.55 Å. One H lies between the sites, with 1 C at 1.11 Å. Those two atoms are 2.55 Å apart.", "energy_eV": {"HSE06": -519.932}, "of_which_Kumagai_Oba_correction_eV": 0.798, "nearest_atoms": ["P 0.52 1.11 0.35", "H -0.52 -1.11 -0.35", "C -1.01 -1.58 0.52", "Si -1.06 -1.59 -1.90", "Si -1.23 0.16 1.18", "Si 2.27 0.11 1.10", "Si 0.52 3.13 1.09", "Si 0.51 1.12 -1.81", "C 0.53 -0.70 -2.22", "Si 0.57 -2.48 1.08"], "next_state_found": {"method": "HSE06, with r²SCAN's change to the finer mesh in its energy", "higher_by_eV": {"HSE06": 0.02}, "net_spin_μB": 0, "structure": "One P lies on a 4-fold site of C, with 4 Si at 2.15 to 2.16 Å and 1 H at 2.61 Å. One H lies between the sites, with 1 C at 1.11 Å. Those two atoms are 2.61 Å apart."}}, {"method": "HSE06, with r²SCAN's change to the finer mesh in its energy", "charge": 1, "stable_for_fermi_levels_eV": null, "net_spin_μB": 1, "structure": "One H lies between the sites, with 1 P at 1.72 Å, 3 Si at 1.95 to 2.16 Å and 2 C at 2.21 to 2.22 Å. One P lies on a 4-fold site of C, with 1 H at 1.72 Å and 4 Si at 2.15 to 2.18 Å. Those two atoms are 1.72 Å apart. Its largest moments, in μB, are 0.37 on H, 0.10 on P and 0.10 on Si.", "energy_eV": {"HSE06": -518.145}, "of_which_Kumagai_Oba_correction_eV": 0.245}, {"method": "HSE06, with r²SCAN's change to the finer mesh in its energy", "charge": 0, "stable_for_fermi_levels_eV": [1.14, 3.14], "net_spin_μB": 0, "structure": "One H lies between the sites, with 3 Si at 1.54 to 1.85 Å. One P lies on a 4-fold site of C, with 4 Si at 2.15 to 2.23 Å. Those two atoms are 3.77 Å apart.", "energy_eV": {"HSE06": -517.66}, "of_which_Kumagai_Oba_correction_eV": 0, "nearest_atoms": ["H 0.00 1.77 0.66", "P 0.00 -1.77 -0.66", "Si 0.00 0.33 0.10", "Si -1.51 2.58 -0.02", "Si 1.51 2.59 -0.02", "Si 1.72 -2.85 0.04", "Si -1.72 -2.85 0.04", "C -1.56 2.60 1.88", "C 1.56 2.60 1.88", "Si 0.00 -1.85 -2.81", "C 0.00 3.52 -0.70", "C 0.00 -0.08 1.93", "C 1.61 0.83 -0.70", "C -1.61 0.82 -0.71", "Si 0.00 3.48 2.49", "Si -1.55 0.82 2.51", "Si 1.55 0.82 2.51"], "next_state_found": {"method": "HSE06, with r²SCAN's change to the finer mesh in its energy", "higher_by_eV": {"HSE06": 0.11}, "net_spin_μB": 0, "structure": "One H lies between the sites, with 4 Si at 1.55 to 1.86 Å. One P lies on a 4-fold site of C, with 4 Si at 2.14 to 2.24 Å. Those two atoms are 3.78 Å apart."}}], "search": {"charges_tried": [-2, -1, 0, 1, 2, 3, 4], "r2SCAN_relaxations_in_the_small_cell": 410, "r2SCAN_relaxations_in_the_main_cell": 34, "HSE06_relaxations": 10}, "host_crystal": {"lattice": "relaxed in r²SCAN", "primitive_cell_Å": ["3.0775 0.0000 0.0000", "-1.5388 2.6652 0.0000", "0.0000 0.0000 10.0765"], "atoms_Å": ["Si 0.0000 0.0000 10.0762", "Si 0.0000 0.0000 5.0380", "Si 0.0000 1.7768 2.5194", "Si 1.5388 0.8884 7.5577", "C 0.0000 0.0000 1.8885", "C 0.0000 0.0000 6.9268", "C 0.0000 1.7768 4.4143", "C 1.5388 0.8884 9.4526"], "static_permittivity_in_r2SCAN_xx_yy_zz": [9.7, 9.7, 10.4], "supercells": {"small": {"atoms": 96, "nearest_image_Å": 10.7}, "main": {"atoms": 160, "nearest_image_Å": 12.3, "matrix": [[0, 4, 0], [2, -1, -1], [-5, -2, 0]], "k_point": [0.188, 0.145, 0.25]}, "large": {"atoms": 320, "nearest_image_Å": 15.9}}}, "run_times": ["search of many r²SCAN relaxations, four at a time, in the small cell, 11 runs (96 to 97 atoms): 488 to 1,025 s each on 16 vCPUs (AMD EPYC).", "r²SCAN relaxation, in the main cell, 35 runs: 28 to 106 s each on 8 vCPUs (AMD EPYC, Intel Xeon).", "HSE06 band edges, in the primitive cell (8 atoms): 8 s on 32 vCPUs (AMD EPYC).", "r²SCAN band edges, in the primitive cell, 2 runs (8 atoms): 6 to 10 s each on 32 vCPUs (AMD EPYC).", "HSE06 relaxation, in the main cell, 11 runs: 5 to 10 s each on one H100.", "r²SCAN single point, in the main cell on 2×2×2 k-points, 18 runs: 25 to 89 s each on 16 vCPUs (AMD EPYC).", "r²SCAN single point, in the main cell, 8 runs: 20 to 50 s each on 8 vCPUs (AMD EPYC, Intel Xeon).", "r²SCAN relaxation, in the large cell: 31 s on 32 vCPUs (AMD EPYC).", "r²SCAN relaxation, in the large cell, 2 runs: 5 to 6 s each on one H100."]}